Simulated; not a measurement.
{"formula": "La3Mg2", "space_group": "I4/mmm", "property": "magnetic moments under pressure", "method": {"name": "r²SCAN, from cells of slightly less and more volume with the shape and atoms relaxed, at 0 K", "program": "dft", "known_error": "In our tests of r²SCAN on three strongly magnetic metals, the net moment's fall with pressure was within 12% of the measured one in two of them, but three times too small in YFe₂, and in 29 crystals whose d ln m/d ln V was 1 or more, another meta-GGA found no magnetic order in half, and typically differed by a factor of two in the rest."}, "caution": "The crystal's structure or ground state is in some doubt; see the notes after the results.", "values": {"log_moment_slope_with_log_volume": 1.6, "hydrostatic_bulk_modulus_GPa": 30.2}, "structure": {"cell": {"a": 4.004, "c": 20.6}, "sites": [["La", "2a", 0, 0, 0], ["La", "4e", 0, 0, 0.1889], ["Mg", "4e", 0, 0, 0.4048]], "relaxed_in": "r²SCAN", "starting_structure": "a calculated one from the Alexandria database"}, "ground_state": {"method": "r²SCAN", "program": "dft", "energy_above_hull_meV_per_atom": 11, "magnetic_order": "antiferromagnetic", "kind_of_order_is_decided_in_this_method": false}, "notes_on_the_results": {"notes": ["With 2% less and more volume (steps of 0.02 in ln V), and the shape and atoms relaxed, in the same magnetic order, the pressure changes by +0.62 and −0.59 GPa, which is a bulk modulus of 30.2 GPa. Each 1% of volume changes a by 0.30% and c by 0.41%.", "The integral of the spin density's size, which is 0.23 μB per atom, changes by −3.40% when squeezed and by +3.01% when stretched, so d ln m/d ln V is 1.60.", "The remaining notes are on the crystal's structure and ground state.", "The magnetic order is undecided, since the lowest states are too close to rank with confidence. DFT often gives a metal weak moments that the real one lacks, so this one's may not be real."]}, "run_times": {"this_property": ["r²SCAN relaxation in a fixed cell, 7 runs (10 atoms, 288 k-points, spin-polarised): from 17 s (1 step) to 68 s (4 steps) on 16 vCPUs, summing to 4.7 min."]}}